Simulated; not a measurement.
{"formula": "Cu2TiTe3", "space_group": "C2/m", "property": "point defect", "of": {"defect": "Sb on Te's site", "site": ["Te", "4i", 0.2481, 0, 0.2117]}, "method": {"name": "r²SCAN supercell at one k-point, searched from several starting structures in PBEsol, corrected for its size, and set against HSE06's band edges", "program": "VASP 6.6.1, with our DFT code for the band edges and the permittivity, and pydefect 0.10.1 for the correction", "known_error": "Twenty-four acceptors' levels were 0.26 eV from measured ones on average, and mostly too deep; formation energies were 0.5 eV off for Schottky and Frenkel pairs, nearly all in halides, and a like calculation of neutral oxygen vacancies was 0.8 eV off; those tests had no host whose gap r²SCAN closes."}, "notes": ["The remaining notes are on the crystal's structure and ground state.", "r²SCAN puts Cu's and Ag's filled d levels too high, so such a compound's gap is typically 0.6 to 1.1 eV too narrow, and can close."], "caution": "Some of these results are doubtful; see the notes after them.", "structure": {"cell": {"a": 19.987, "b": 4.003, "c": 7.179, "beta": 97.69}, "sites": [["Cu", "4i", 0.0456, 0, 0.1521], ["Cu", "4i", 0.2852, 0, 0.575], ["Ti", "4i", 0.3537, 0, 0.9393], ["Te", "4i", 0.0859, 0, 0.8317], ["Te", "4i", 0.2481, 0, 0.2117], ["Te", "4i", 0.4158, 0, 0.6369]], "relaxed_in": "r²SCAN", "starting_structure": "a measured one from the Crystallography Open Database"}, "values": {"host_band_gap_eV": 0.4, "stable_charges": [0, -1], "transition_levels": [{"charges": "0/-1", "above_valence_band_eV": 0.01, "below_conduction_band_eV": 0.38, "kind": "shallow acceptor"}], "formation_energy_with_fermi_level_at_valence_band_top_eV": {"0": 0.51, "-1": 0.52}, "formation_energy_with_fermi_level_in_mid_gap_eV": 0.32, "growth_for_these_energies": {"favours_the_defect": "most", "chemical_potentials_from_elements_at_0_K_eV": {"Sb": 0.0, "Te": -0.46}, "in_equilibrium_with": ["elemental Cu", "elemental Sb", "solid TiTe₂ from the Materials Project"]}}, "ground_state": {"method": "r²SCAN", "program": "our DFT code", "energy_above_hull_meV_per_atom": 0, "magnetic_order": "none"}, "notes_on_the_results": {"notes": ["Charges from +1 to −1 were calculated, in a supercell of 48 atoms whose images lie 10.8 Å apart. There, at one mean-value k-point, away from Γ, VASP relaxed ten defect structures with PBEsol, and then, with r²SCAN, the best at each charge that the defect held. A relaxation stops, often at its first step in the second functional, once it is predicted to gain under 4 meV more in the first or 8 meV in the second, and that gain is counted. One that runs out of steps may have up to 50 meV left. The size correction (after Kumagai and Oba) uses a static permittivity of 14 to 35 by axis, from our DFT code's perturbation theory with r²SCAN. That functional gives this crystal next to no gap, so the permittivity is a rough one, from a coarse k-mesh that avoids the points of high symmetry. Of three sites it is on the one that is lowest at a charge of −1, by 0.42 and 0.47 eV in PBEsol. Its other charges were started only there, and on another site its levels may differ.", "Aligned by the mean electrostatic potential, HSE06's valence-band top lies 0.25 eV below r²SCAN's, and its conduction-band bottom 0.11 eV above r²SCAN's, whose gap is 0.04 eV with the supercell's settings. Since its bands meet or nearly do, r²SCAN's edges needn't be the same states as HSE06's, so whatever rests on them is rough. Spin–orbit coupling is left out, and may narrow that gap by up to a few tenths of an eV. Unless it is said below, a deep level stays put while those edges move, so its depth changes by that edge's shift.", "The level (0/−1) is shallow: no deeper state of its hole was found by a search that began in PBEsol, and a hydrogen-like model with a calculated band mass of 0.43 free-electron masses binds it by roughly 0.013 eV.", "At a charge of −1, it has 3 Cu at 2.61 to 2.65 Å and 3 Ti at 2.91 to 2.96 Å, where Te had 3 Cu at 2.61 to 2.66 Å and 3 Ti at 2.95 to 3.06 Å.", "With so narrow a gap in r²SCAN the bands are far from parabolic, so the band mass is rough, and so is a shallow level's depth. Only the nearest neighbours are listed, so longer bonds may be left out.", "The remaining notes are on the crystal's structure and ground state.", "Spin–orbit coupling takes the ground state's density of states at the Fermi level from 0.03 to 0.06 per eV per atom."]}, "run_times": {"this_property": ["Our DFT code, r²SCAN single point (12 atoms, 36 k-points): 7 s on 4 vCPUs (Intel Xeon 6975P-C).", "Our DFT code, HSE06 single point with band energies, 4 runs (12 atoms, 64 k-points): from 3.5 min (bands at 11 k-points) to 7.4 min (bands at 9 k-points) on 16 vCPUs, summing to 22 min.", "Our DFT code, HSE06 single point (12 atoms, 64 k-points): 2.6 min on 16 vCPUs (AMD EPYC).", "Our DFT code, r²SCAN single point with band energies (12 atoms, 80 k-points, bands at 4 k-points): 19 s on 4 vCPUs (AMD EPYC).", "Our DFT code, r²SCAN DFPT permittivity and Born charges with their ground state (12 atoms, 36 k-points): 3.2 min on 16 vCPUs (AMD EPYC).", "Our DFT code, r²SCAN DFPT Γ-point phonons with their ground state (12 atoms, 36 k-points): 15 min on 16 vCPUs (AMD EPYC).", "pydefect, finite-size charge corrections, 9 runs: 2 to 4 s each on 4 vCPUs, summing to 27 s.", "Its runs, timed or not, include those on the perfect crystal, and any on an element, but not those behind its hull of competing phases."]}}